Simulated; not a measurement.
{"formula": "V4W3Cr2", "space_group": "C2/m", "property": "Bader charges", "method": {"name": "r²SCAN, with Bader's analysis of the density", "program": "our DFT code", "known_error": "In our tests on over 100 crystals, our DFT code's and VASP's mean charges of an element differed by 0.01 e in the median, and by about 0.3 e at most, in perchlorates, where our DFT code's match a calculation with all the electrons."}, "notes": ["Sites are numbered by element in the order of the structure's list, and are given only where an element's atoms differ by 0.05 e or more.", "A Bader charge is not an oxidation state: in a salt it's usually smaller, and in an alloy it also counts how the atoms share the space.", "Our own script averages the atoms' charges, and gives any maximum of the density on a bond between two like atoms of a non-metal or metalloid to those atoms.", "Electrons between the atoms, as in an electride, count as an atom's unless the density has a maximum there.", "The values leave out spin–orbit coupling.", "The remaining notes are on the crystal's structure and ground state.", "r²SCAN puts the magnetic metals Cr, Fe and Co too low in energy beside many of their compounds, so one that has been made can seem unstable, most of all where that element is among its competing phases."], "structure": {"cell": {"a": 9.041, "b": 4.242, "c": 6.562, "beta": 102.31}, "sites": [["V", "4i", 0.1156, 0, 0.6635], ["V", "4i", 0.3311, 0, 0.0059], ["W", "2a", 0, 0, 0], ["W", "4i", 0.439, 0, 0.6643], ["Cr", "4i", 0.2229, 0, 0.3333]], "relaxed_in": "r²SCAN", "starting_structure": "a calculated one from the Alexandria database"}, "values": {"mean_charges_e": {"V": 0.62, "W": -0.78, "Cr": -0.07}, "charges_of_unlike_sites_e": {"V1": 0.67, "V2": 0.56, "W1": -0.84, "W2": -0.75}, "mean_basin_volumes_Å3": {"V": 10.8, "W": 18.5, "Cr": 12.3}}, "ground_state": {"method": "r²SCAN", "program": "our DFT code", "energy_above_hull_meV_per_atom": 53, "magnetic_order": "none"}, "run_times": {"this_property": ["Our DFT code, r²SCAN single point with Bader charges (9 atoms, 784 k-points): 23 s on 16 vCPUs (AMD EPYC)."]}}